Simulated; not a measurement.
{"formula": "TlPbAsF6", "space_group": "P3", "property": "band gap", "method": {"name": "HSE06, without phonons or spin–orbit coupling, but for the values that name the coupling", "program": "dft", "known_error": "In our tests on ten halides of Tl or Pb, HSE06 without spin–orbit coupling missed the measured gap by 0.3 eV on average, either way."}, "notes": ["The change that spin–orbit coupling makes to the gap is from HSE06 made self-consistent with it.", "In our tests on five halides of Tl or Pb, HSE06's gap with the coupling was 0.4 to 1.0 eV narrower than the measured one.", "Coordinates of k are in the reciprocal axes of the conventional cell."], "structure": {"cell": {"a": 6.534, "c": 3.898}, "sites": [["Tl", "1a", 0, 0, 0], ["Pb", "1b", "1/3", "2/3", 0.4268], ["As", "1c", "2/3", "1/3", 0.6838], ["F", "3d", 0.0676, 0.4148, 0.8375], ["F", "3d", 0.4241, 0.2882, 0.4133]], "relaxed_in": "r²SCAN+rVV10", "starting_structure": "a calculated one from the Alexandria database"}, "values": {"band_gap_eV": 4.78, "gap_type": "direct", "valence_top_at": "A", "conduction_bottom_at": "A", "least_direct_gap_eV": 4.78, "band_gap_with_spin_orbit_eV": 4.58, "least_direct_gap_with_spin_orbit_eV": 4.58}, "ground_state": {"method": "r²SCAN+rVV10", "program": "dft", "energy_above_hull_meV_per_atom": 40, "band_gap_eV": 3.97, "band_gap_with_spin_orbit_eV": 3.76, "magnetic_order": "none"}, "notes_on_the_results": {"notes": ["The conduction bands are as low at a point near k = (0.19, 0, 0.5), to within 0.01 eV."]}, "run_times": {"this_property": ["HSE06 single point with band energies, 2 runs (9 atoms, 36 k-points): 19 s (bands at 3 k-points) and 29 s (bands at 5 k-points) on 16 vCPUs (Intel Xeon).", "HSE06+SOC single point with band energies (9 atoms, 36 k-points, bands at 3 k-points): 2.1 min on 16 vCPUs (Intel Xeon).", "Together these used 46 vCPU-minutes."]}}